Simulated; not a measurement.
{"formula": "RbTlFeBr4", "space_group": "P2_1", "property": "band gap", "method": {"name": "HSE06, without phonons or spin–orbit coupling, but for the values that name the coupling", "program": "dft", "known_error": "In our tests on 44 magnetic insulators of 3d metals, HSE06 missed the measured gap, mostly an edge of absorption, by 0.7 eV on average, and was usually too wide."}, "notes": ["Excitations within a partly filled d shell can absorb light far below this gap.", "That is with the moments along c, and is only an estimate, since a magnet's band edges may be other states in the two methods.", "Coordinates of k are in the reciprocal axes of the conventional cell.", "The remaining notes are on the crystal's structure and ground state.", "r²SCAN+U+rVV10 can choose the wrong magnetic order, or give one to a crystal that really has none.", "With a U, an order of the d orbitals can distort a crystal far more than it really does."], "values": {"band_gap_eV": 3.42, "gap_type": "indirect", "valence_top_at": "zone-boundary point k = (0.5, 0.5, −0.5)", "conduction_bottom_at": "zone-boundary point k = (0, 0.5, 0.5)", "least_direct_gap_eV": 3.52, "least_direct_gap_at": "zone-boundary point k = (0.5, 0.5, −0.5)", "band_gap_with_spin_orbit_eV": 3.38, "sizes_of_the_largest_moments_within_atomic_spheres_μB": {"Fe": 3.52}}, "structure": {"cell": {"a": 7.162, "b": 7.388, "c": 9.417, "beta": 109.73}, "sites": [["Rb", "2a", 0.1995, 0, 0.0388], ["Tl", "2a", 0.2795, 0.0029, 0.578], ["Fe", "2a", 0.2145, 0.4933, 0.7818], ["Br", "2a", 0.0166, 0.2509, 0.2826], ["Br", "2a", 0.0237, 0.74, 0.2892], ["Br", "2a", 0.3678, 0.4973, 0.0583], ["Br", "2a", 0.4257, 0.4746, 0.6284]], "relaxed_in": "r²SCAN+U+rVV10 (U = 2.5 eV on Fe)", "starting_structure": "a calculated one from the Alexandria database"}, "ground_state": {"method": "r²SCAN+U+rVV10", "program": "dft", "energy_above_hull_meV_per_atom": 35, "band_gap_eV": 2.77, "band_gap_with_spin_orbit_eV": 2.73, "magnetic_order": "antiferromagnetic"}, "notes_on_the_results": {"notes": ["The gap with spin–orbit coupling is HSE06's, less the 0.04 eV that the coupling takes from the gap in r²SCAN+U+rVV10 on this structure.", "The remaining notes are on the crystal's structure and ground state.", "The crystal's relaxation began in space group P2_1/m with 14 atoms in the primitive cell, and didn't keep that symmetry."]}, "run_times": {"this_property": ["HSE06 single point with band energies (14 atoms, 20 k-points, bands at 6 k-points, spin-polarised): 2.6 min on 16 vCPUs (Intel Xeon)."]}}